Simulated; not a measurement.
{"material": "amorphous W₅₆N₃₉Zr₅", "nominal_atomic_percent": {"N": 39.0, "W": 56.0, "Zr": 5.0}, "how_its_cells_were_made": "The learned potential PET-MAD-S 1.6 cooled 6 melts of about 100 atoms (starting temperature 4100 to 4500 K) at 90 to 98 K/ps, with its pressure corrected to DFT's, to 45% of their starting temperature, and then to 300 K in a few ps. VASP, in r²SCAN at one k-point, without spin, then relaxed each glass's atoms and volume at 0 K. Springs keep nitrogen atoms from pairing while a cell is hot, so a real melt might lose that nitrogen as gas. So fast a quench leaves more disorder than a real glass has, and the composition may really crystallise or unmix.", "cell": "Number 3 of 6. One cell's values scatter about the glass's.", "atoms_in_the_cell": {"N": 38, "W": 55, "Zr": 5}, "structure": {"method": "A learned potential's quench, relaxed in r²SCAN by VASP.", "cubic_cell_side_angstrom": 10.91, "positions_angstrom": {"N": [[1.97, 1.99, 3.74], [9.39, 0.37, 0.15], [7.22, 0.7, 8.59], [4.18, 1.24, 2.11], [1.13, 1.18, 1.36], [0.13, 9.12, 10.14], [1.7, 2.51, 9.83], [2.62, 3.12, 7.19], [10.19, 0.69, 3.8], [1.24, 0.24, 8.34], [7.07, 5.63, 8.39], [2.09, 5.3, 5.29], [6.03, 0.05, 0.3], [4.44, 1.77, 9.63], [0.77, 5.02, 10.79], [8.99, 5.41, 1.7], [0.94, 5.32, 8.1], [9.98, 8.73, 6.61], [2.99, 8.51, 6.03], [0.1, 9.05, 1.98], [6.91, 1.93, 2.35], [7.38, 4.74, 4.85], [9.1, 3.48, 10.04], [2.74, 4.12, 1.7], [2.87, 9.9, 1.09], [5.55, 5.16, 10.8], [8.31, 9.13, 9.48], [5.63, 9.5, 5.95], [3.78, 10.56, 7.87], [5.43, 3.95, 2.17], [2.02, 10.09, 4.23], [9.72, 5.71, 8.99], [4.1, 6.78, 8.32], [5.18, 3.87, 7.35], [4.74, 2.27, 5.36], [3.13, 7.1, 1.58], [1.79, 7.98, 8.95], [4.89, 8.81, 9.63]], "W": [[10.73, 1.51, 7.45], [8.79, 1.62, 9.54], [6.49, 3.31, 5.84], [5.53, 5.11, 3.79], [5.63, 6.84, 9.66], [4.26, 5.38, 1.28], [3.83, 4.25, 5.85], [7.78, 0.32, 1.46], [2.75, 1.87, 5.59], [8.97, 8.11, 4.88], [5.3, 5.9, 7.03], [5.34, 10.83, 9.23], [1.29, 3.15, 0.76], [6.94, 10.37, 4.48], [8.08, 1.37, 6.81], [9.64, 9.88, 3.02], [8.29, 1.68, 3.91], [0.33, 9.17, 8.09], [5.42, 1.44, 3.69], [10.09, 1.65, 1.92], [10.2, 6.63, 7.16], [9.38, 9.0, 0.32], [6.14, 7.73, 5.05], [1.49, 5.91, 1.42], [7.54, 3.86, 1.96], [4.67, 8.67, 7.61], [9.33, 3.99, 5.36], [5.0, 7.59, 2.63], [0.85, 4.06, 6.55], [6.66, 8.93, 10.83], [7.2, 4.2, 10.12], [10.3, 4.15, 2.73], [0.05, 3.88, 9.33], [0.21, 7.03, 9.92], [2.02, 4.05, 3.62], [3.36, 6.84, 4.75], [8.68, 4.06, 7.95], [0.15, 2.2, 4.7], [10.21, 7.17, 2.16], [9.85, 10.67, 5.7], [4.86, 10.11, 1.88], [0.34, 6.13, 4.4], [0.83, 8.58, 5.27], [2.15, 10.47, 6.55], [2.13, 8.52, 2.68], [8.21, 5.98, 3.6], [7.78, 6.08, 6.42], [2.84, 1.58, 8.43], [6.1, 2.49, 8.53], [7.4, 8.59, 2.56], [2.49, 0.37, 2.63], [4.06, 9.65, 4.49], [8.26, 7.1, 9.32], [5.07, 0.55, 6.47], [7.24, 6.44, 1.01]], "Zr": [[5.44, 2.22, 0.67], [7.49, 9.44, 7.56], [0.51, 0.32, 10.39], [2.28, 6.71, 7.3], [3.04, 8.28, 10.67]]}}, "density": {"method": "The volume that VASP's r²SCAN gave after the learned potential's quench.", "known_error": "Against 31 measured amorphous metals it was 3% high on average, and its root-mean-square error in a change was 9%.", "g_per_cm3": 14.2}, "resistivity": {"method": "Calculated by the Kubo–Greenwood formula, in r²SCAN without spin, by our plane-wave PAW DFT code, at 500 eV on a shifted 3×3×3 mesh. The formula's delta function is broadened to a half-width of 0.1 eV at 1/e of its height. The conductivity is averaged over the axes. The structure is VASP's relaxed one, with no thermal motion, so the temperature enters only by the Fermi function. Spin–orbit coupling, localisation beyond the cell, and a real sample's impurities, voids and surfaces are left out.", "known_error": "It narrowly missed our bar on 93 measured amorphous metals with under 40% of Mn, Fe and Co. It was about 10% low on average, and the root-mean-square error of the logarithm was 26% (32% among films), against 53% for one constant. By a split made afterwards, the 71 that are based on transition metals give 21% against 28%, with 83% of clearly different pairs in the right order, where our bar is 85%. All ten that measure over 300 µΩ cm came out at 0.4 to 0.7 of that. Only one of the 93 held nitrogen, and none was a boride or phosphide of an early transition metal.", "cautions": ["Some of these results are doubtful; see the notes after them."], "at_300_k_microohm_cm": 292.0, "at_other_broadenings_microohm_cm": {"0.05 eV": 322.0, "0.2 eV": 265.0, "0.4 eV": 235.0}, "notes_on_the_results": {"cautions": ["In this cell, the program found no broadening at which the conductivity is level at 300 K.", "The ten checked alloys that were calculated at over 200 µΩ cm came out at 0.5 to 1.4 of their measured values, and mostly too low."]}}, "density_of_states": {"method": "Our sums over the same levels, in r²SCAN without spin, by our plane-wave PAW DFT code, each broadened by exp(−x²/s²) with s = 0.15 eV, and counting both spins.", "known_error": "It wasn't checked against measurements. A measured Sommerfeld coefficient is larger than the bare one, by the electrons' coupling to vibrations and spins.", "at_the_fermi_level_per_ev_and_atom": 0.39}, "run_times": ["r²SCAN ground state and Kubo–Greenwood sums in our DFT code (98 atoms): 151 s on 16 vCPUs (AMD EPYC)."]}